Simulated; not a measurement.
{"formula": "MoAlSb", "space_group": "I4mm", "property": "Mössbauer parameters", "of": {"nucleus": "121Sb"}, "method": {"name": "r²SCAN", "program": "dft", "known_error": "In our tests its isomer shifts missed 16 measured ones by 0.5 mm/s on average, and its quadrupole couplings missed 83 measured ones of various elements, three of them Sb's, by 10% in the median."}, "notes": ["The parameters are for atoms at rest. Velocities are for the γ ray of 37.13 keV. The coupling is eQVzz, for the ground level's tabulated quadrupole moment Q of −543 mb (Stone, IAEA, INDC(NDS)-0833, 2021).", "The isomer shift is against InSb, from the density at the nucleus by a straight line that is fitted to the measured shifts of 16 sites. In our tests that line put InSb itself at +0.47 mm/s, and not at zero. How well it ranks similar crystals hasn't been tested.", "Spin–orbit coupling is left out, which can move the gradients at and beside Sb. In our tests it moved some heavy elements' by next to nothing, and Bi's in Bi₂Se₃ by over half."], "structure": {"cell": {"a": 3.453, "c": 8.577}, "sites": [["Mo", "2a", 0, 0, 0], ["Al", "2a", 0, 0, 0.3419], ["Sb", "2a", 0, 0, 0.6636]], "relaxed_in": "r²SCAN", "starting_structure": "a calculated one from the Alexandria database"}, "values": {"sites": {"Sb": {"isomer_shift_mm_per_s": 1.81, "quadrupole_coupling_mm_per_s": 0.46, "Vzz_1e21_V_per_m2": -1.05, "asymmetry": 0, "Vzz_axis": "along c (along its bonds to Al and Mo)"}}}, "ground_state": {"method": "r²SCAN", "program": "dft", "energy_above_hull_meV_per_atom": 87, "magnetic_order": "none"}, "notes_on_the_results": {"notes": ["By Löwdin's projections, Sb's valence shell holds 1.38 s and 3.19 p electrons, of which the p orbital along the axis of Vzz holds 1.07 electrons, and the two across it 1.06 each on average. These counts move charge from anions to cations, so they compare only between sites with like neighbours, and to about 0.03 electron. In our tests an imbalance of under 0.2 electron followed the gradient poorly. In a few test crystals an s electron was worth about −19 mm/s of shift, and a p electron +1."]}, "run_times": {"this_property": ["r²SCAN single point with electric field gradients (3 atoms, 19,773 k-points): 12 s on 16 vCPUs (AMD EPYC).", "r²SCAN single point with electric field gradients (3 atoms, 7,776 k-points): 19 s on 4 vCPUs (AMD EPYC).", "r²SCAN single point (3 atoms, 4,000 k-points): 17 s on 4 vCPUs (AMD EPYC).", "Together these used 5.6 vCPU-minutes."]}}